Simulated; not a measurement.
{"formula": "SrNb2O6", "space_group": "P2_1/c", "property": "point defect", "of": {"defect": "O vacancy", "site": ["O", "4e", 0.2486, 0.1408, 0.3711]}, "method": {"name": "HSE06 supercell at one k-point, with the atoms held where r²SCAN left them after a search in PBEsol, and corrected for its size", "program": "VASP 6.6.1, with our DFT code for the band gap and the permittivities, and pydefect 0.10.1 for the correction", "known_error": "Seven anion vacancies' levels were 0.5 eV from measured ones on average."}, "notes": ["In such a compound of Nb, HSE06's gap may be too wide as well as too narrow, and the levels' depths err with it.", "The remaining notes are on the crystal's structure and ground state.", "In a wide-gap oxide of Ti, V, Nb, Ta, Mo or W, the gap in r²SCAN is typically 0 to 15% below the measured edge of absorption, by our tests."], "caution": "Some of these results are doubtful; see the notes after them.", "structure": {"cell": {"a": 7.717, "b": 5.601, "c": 11.046, "beta": 90.32}, "sites": [["Sr", "4e", 0.2499, 0.0352, 0.0391], ["Nb", "4e", 0.0122, 0.5258, 0.144], ["Nb", "4e", 0.4765, 0.0336, 0.3573], ["O", "4e", 0.0336, 0.7187, 0.9743], ["O", "4e", 0.0483, 0.6373, 0.712], ["O", "4e", 0.2486, 0.1408, 0.3711], ["O", "4e", 0.2508, 0.0328, 0.6462], ["O", "4e", 0.4491, 0.6421, 0.7129], ["O", "4e", 0.4668, 0.7195, 0.9743]], "relaxed_in": "r²SCAN", "starting_structure": "a measured one from the Crystallography Open Database"}, "values": {"host_band_gap_eV": 4.53, "stable_charges": [2, 1, 0], "further_charges_may_be_stable": true, "transition_levels": [{"charges": "+2/+1", "above_valence_band_eV": null, "below_conduction_band_eV": null}, {"charges": "+1/0", "above_valence_band_eV": null, "below_conduction_band_eV": null}]}, "ground_state": {"method": "r²SCAN", "program": "our DFT code", "energy_above_hull_meV_per_atom": 0, "magnetic_order": "none"}, "notes_on_the_results": {"notes": ["Charges from +2 to 0 were calculated, in a supercell of 72 atoms whose images lie 9.5 Å apart. There, at one mean-value k-point, away from Γ, VASP relaxed eight defect structures with PBEsol, and then, with r²SCAN, the best at each charge that the defect held. A relaxation stops, often at its first step in the second functional, once it is predicted to gain under 4 meV more in the first or 8 meV in the second, and that gain is counted. One that runs out of steps may have up to 50 meV left. The size correction (after Kumagai and Oba) uses a static permittivity of 16 to 51 by axis. Of three sites it is on the one that is lowest at a charge of +2, by 0.52 and 0.79 eV in PBEsol. Its other charges were started only there, and on another site its levels may differ. Of the six sites that O has, only three were calculated.", "VASP then ran HSE06 on two of the defect's structures and on the perfect cell, with the atoms held. Those are the states that were stable in r²SCAN or might become so, and the hybrid hasn't tested any other charge. The valence-band top is the perfect cell's highest level, moved by r²SCAN's step from its k-point to the true top, and the gap of 4.5 eV is HSE06's by our DFT code.", "A carrier is widely spread in the hybrid. In so small a cell its exchange with itself and the size correction then make its level too deep, so that isn't settled.", "As the Fermi level rises through the gap, the defect's charge goes from +2 to +1, then 0. (+2/+1) isn't settled, and came out 4.20 eV above the valence-band top and 0.33 eV below the conduction-band bottom. (+1/0) isn't settled: at a charge of 0, a further electron may well be held like the one before it, but this method can't show by how much. It isn't known whether the defect can turn negative.", "Counting from the valence-band top, the study from r²SCAN's energies, in the same gap, has (+2/+1) at 4.08 eV; (+1/0) not settled. That study's energy at a charge of +1 isn't plain r²SCAN's, whose self-interaction tends to spread a carrier. The trapped electron's energy is taken from its orbital, as calculated in the same structure without that carrier.", "At a charge of +2, its 2 nearest Nb (at first 1.87 to 2.12 Å away) move by 0.2 to 0.4 Å outwards. At a charge of +1, with one unpaired electron and 63% of the atoms' spin on two Nb, its 2 nearest Nb (at first 1.87 to 2.12 Å away) move by 0.1 to 0.4 Å outwards.", "At a charge of +2, HSE06 leaves a force of 0.8 eV/Å, net of any in the perfect cell, on an atom, so that state might gain up to some tenths of an eV by relaxing. At a charge of +1 a carrier has a wide orbital, which in so small a cell gains up to 0.14 eV too much by exchange with itself, so it may be bound that much less. With self-interaction taken out, the study in r²SCAN traps an electron 0.45 eV from the conduction-band bottom, at a charge of +1. Methods can differ by half an eV or more on such a carrier, even on one structure."]}, "run_times": {"this_property": ["Our DFT code, r²SCAN single point, 2 runs (36 atoms): 22 s (24 k-points) and 54 s (90 k-points) on 4 vCPUs (Intel Xeon 6975P-C).", "Our DFT code, HSE06 single point (36 atoms, 18 k-points): 1.7 min on 16 vCPUs (AMD EPYC 9R45).", "Our DFT code, r²SCAN single point with band energies (36 atoms, 48 k-points, bands at 4 k-points): 35 s on 4 vCPUs (Intel Xeon 6975P-C).", "Our DFT code, r²SCAN DFPT Γ-point phonons, permittivity and Born charges with their ground state (36 atoms, 24 k-points, further k-points of its own for the field's response): 7 s on one H100 GPU.", "pydefect, finite-size charge corrections, 11 runs: 2 to 5 s each on 4 vCPUs (AMD EPYC), summing to 28 s.", "Its runs, timed or not, include those on the perfect crystal, and the semilocal search for the defect's structures."]}}